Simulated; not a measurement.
{"formula": "CuZn3InS5", "space_group": "P1", "property": "surface energy and band edges", "of": {"face": "(0 1 1)", "terminations": ["Cu, with S at 0.09 Å beneath it as cut", "ZnS, with ZnS at 0.67 Å and CuS at 0.92 Å beneath it as cut"]}, "method": {"name": "r²SCAN on a slab", "program": "dft"}, "notes": ["The cut breaks 5.7 Zn–S (2.33 to 2.37 Å), 2.3 Cu–S (2.31 to 2.32 Å) and 1.1 In–S (2.47 Å) bonds per nm², for the two new faces together.", "The slab's two sides differ, so its energy and stress are their means, and any pair of numbers is in the order of the terminations.", "The slab is bare and stoichiometric. A learned potential (PET-OMat) chose its cut.", "The remaining notes are on the crystal's structure and ground state.", "r²SCAN puts Cu's and Ag's filled d levels too high, so such a compound's gap is typically 0.6 to 1.1 eV too narrow, and can close."], "caution": "Some of these results are doubtful; see the notes after them.", "values": {"mean_surface_energy_J_per_m2": null, "ionisation_energy_eV": null, "electron_affinity_eV": null}, "structure": {"cell": {"a": 6.321, "b": 6.658, "c": 10.172, "alpha": 109.11, "beta": 90.02, "gamma": 89.97}, "sites": [["Cu", "1a", 0, 0, 0], ["Cu", "1a", 0.4993, 0.8712, 0.3973], ["Zn", "1a", 0.0033, 0.2028, 0.4015], ["Zn", "1a", 0.4972, 0.265, 0.2067], ["Zn", "1a", 0.496, 0.4629, 0.5892], ["Zn", "1a", 0.4987, 0.6697, 0.0017], ["Zn", "1a", 0.9903, 0.4022, 0.7944], ["Zn", "1a", 0.9972, 0.7995, 0.598], ["In", "1a", 0.499, 0.0616, 0.7994], ["In", "1a", 0.9978, 0.5984, 0.1997], ["S", "1a", 0.3627, 0.9988, 0.0099], ["S", "1a", 0.3657, 0.4143, 0.7971], ["S", "1a", 0.3674, 0.7907, 0.5868], ["S", "1a", 0.3694, 0.1957, 0.3999], ["S", "1a", 0.3907, 0.6001, 0.2006], ["S", "1a", 0.8624, 0.88, 0.4077], ["S", "1a", 0.8675, 0.2478, 0.1984], ["S", "1a", 0.8677, 0.6714, 0.9895], ["S", "1a", 0.8672, 0.4698, 0.5974], ["S", "1a", 0.8913, 0.0678, 0.8014]], "relaxed_in": "r²SCAN", "starting_structure": "a calculated one from the Materials Project", "slab": {"atoms": 100, "thickness_A": 23.1, "surface_cell": {"a": 6.32, "b": 13.86, "gamma": 90.0}}}, "ground_state": {"method": "r²SCAN", "program": "dft", "energy_above_hull_meV_per_atom": 11, "magnetic_order": "none"}, "notes_on_the_results": {"notes": ["As cut, the slab has an electric field inside, from a polar cut or from charge that passes between its sides, and it wasn't relaxed. Another termination of this face needn't have one. Such a field tilts a slab's levels, and makes its energy depend on its thickness. So its figures are unreliable, and none is given as a value."], "on_the_method": {"known_error": "None applies, since it gives no value."}}, "run_times": {"this_property": ["The learned potential PET-OMat, first guess at the structure, which DFT may not use (20 atoms): 6 s on 4 vCPUs (AMD EPYC).", "The learned potential PET-OMat, screening and relaxations of candidate slabs, 6 runs (at most 128 atoms): from 62 s (1 face) to 9.1 min (19 faces) on 16 vCPUs (AMD EPYC), summing to 19 min.", "r²SCAN single point, 32 runs: from 17 s (20 atoms, 48 k-points) to 15 min (100 atoms, 36 k-points, cell with vacuum) on 16 vCPUs (Intel Xeon), summing to 1.8 h.", "r²SCAN single point, 2 runs (20 atoms, 32 k-points): 30 to 31 s each on 4 vCPUs (Intel Xeon 6975P-C).", "r²SCAN single point (20 atoms, 120 k-points): 34 s on 16 vCPUs (Intel Xeon).", "r²SCAN relaxation in a fixed cell, 5 runs (cell with vacuum): from 47 s (80 atoms, 3 k-points, 4 steps) to 5.0 min (100 atoms, 18 k-points, 4 steps) on 16 vCPUs (Intel Xeon), summing to 13 min.", "HSE06 single point (20 atoms, 36 k-points): 39 s on 32 vCPUs (AMD EPYC).", "r²SCAN single point with band energies, 2 runs: 13 s (20 atoms, 36 k-points, bands at 1 k-point) and 5.5 min (120 atoms, 8 k-points, bands at 11 k-points, cell with vacuum) on 16 vCPUs (Intel Xeon).", "r²SCAN single point with band energies (20 atoms, 24 k-points, bands at 1 k-point): 32 s on 4 vCPUs (Intel Xeon).", "HSE06 single point, 2 runs (cell with vacuum): 3.2 min (80 atoms, 2 k-points) and 15 min (60 atoms, 8 k-points) on 16 vCPUs (Intel Xeon).", "Together these used 44 vCPU-hours.", "These runs were for 11 cuts of its faces together."]}}